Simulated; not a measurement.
{"formula": "LaMnNiGe2", "space_group": "I-4m2", "property": "optical response and colour of a metal", "method": {"name": "r²SCAN", "program": "dft", "known_error": "In our tests on 21 metals, its reflectance near 633 nm missed the measured one by 4 percentage points in the median, but by 19 to 28 in copper, TiN and AuAl₂, and in an earlier test by 38 in VN."}, "notes": ["The spectrum is that of independent particles, without local fields or spin–orbit coupling. The free electrons' damping isn't calculated, but taken as 0.1 eV. The transitions between bands are smeared by 0.1 eV, and their lifetimes, which would smooth peaks and dips, are left out.", "A reflectance is a flat surface's at normal incidence, and the colour is that of its mirror reflection in daylight. They and ε are means over polarisations. The film is free-standing and has that mean ε, and the sunlight is AM1.5G. The sphere is far smaller than the wavelength, and a value for a range is a mean over photon energy.", "These are the figures of the magnetic order that is given, and can change much with that order. The plasma energy and colour can be far off if the moments are false. r²SCAN misplaces the f levels of La, so the transitions from or to them are unreliable.", "The lowest plasmon is taken as the first energy at which ε₁ rises through zero with an ε₂ under 2, or under 5 if that zero is sharp. The strongest peak of energy loss can lie far higher. Over 8 eV ε₁ often grazes zero, so the plasmon can be many eV wide, and another zero could have counted. Its energy hasn't been tested against measurement.", "The remaining notes are on the crystal's structure and ground state.", "r²SCAN can give a metal moments that are too large, or that the real one lacks, and can choose the wrong order."], "values": {"unscreened_plasma_energy_of_free_electrons_eV": 3.72, "least_unscreened_plasma_energy_over_polarisations_eV": 3.33, "polarisation_of_plasmon_and_onset": "along c", "lowest_plasmon_eV": 14.61, "interband_onset_eV": null, "reflectance_percent": {"450 nm": 47, "550 nm": 48, "633 nm": 47, "650 nm": 47}, "permittivity_at_633_nm": {"ε1": 5.9, "ε2": 17}, "interband_ε2": {"0.5 eV": 26, "0.75 eV": 20, "1 eV": 17, "1.25 eV": 15, "1.5 eV": 17, "2 eV": 17, "3 eV": 11, "5 eV": 9.9}, "colour_CIELAB": {"L*": 75, "a*": -1, "b*": 1, "C*": 1}, "sunlight_absorbed_by_an_opaque_piece_percent": 51, "daylight_through_a_10_nm_film_percent": 26, "width_of_hyperbolic_range_eV": 0.0, "absorption_of_a_small_sphere_in_water_um2_per_um3": {"400 to 700 nm": 15, "700 to 1350 nm": 6.4}, "mean_interband_ε2_from_800_to_2500_nm": 18}, "structure": {"cell": {"a": 4.207, "c": 10.397}, "sites": [["La", "2a", 0, 0, 0], ["Mn", "2c", 0, 0.5, 0.25], ["Ni", "2d", 0, 0.5, 0.75], ["Ge", "4e", 0, 0, 0.3743]], "relaxed_in": "r²SCAN", "starting_structure": "a calculated one from the Alexandria database"}, "ground_state": {"method": "r²SCAN", "program": "dft", "energy_above_hull_meV_per_atom": 19, "magnetic_order": "ferromagnetic"}, "notes_on_the_results": {"notes": ["The free electrons' plasma energy is 3.72 eV (3.3 across c and 4.4 along c). The plasmon is given for light polarised along c, where the crystal conducts best. That polarisation's ε₁ first rises through zero at 1.05 eV, but with an ε₂ of 16 that is too damped to count as a plasmon. The lowest zero that is sharp, or has little loss, is the plasmon at 14.61 eV.", "For light polarised along c, the ε₂ of the transitions between bands is already over 1 at 0.3 eV, the lowest energy that is looked at, so no onset is given. A clear window, in which it stays under 1 just above the plasmon, is looked for only where the plasmon lies under 5 eV.", "At 633 nm, depending on the polarisation, it reflects 45% across c and 50% along c, a contrast of 5 points.", "The absorption of a small sphere of it in water has no strong, clear peak between 0.5 and 5 eV, but rises to 46 μm² per μm³ by 5 eV. The sphere's plasmon needs ε₁ near −3.5 and a small ε₂.", "From 2.28 eV to 3.04 eV, ε₁ is negative for one polarisation and positive for another, and that is the widest of several such stretches. But to count as hyperbolic it has to be larger in size than ε₂ in both, and no such range is 0.05 eV wide. Within that stretch it comes nearest at 2.44 eV, where ε is 5.1 + 13i across c and −5.1 + 18i along c."]}, "run_times": {"this_property": ["r²SCAN single point with independent-particle optics (5 atoms, 972 k-points, 486-point k-mesh for the optics, 89 bands, k·p interpolation between the k-points, spin-polarised): 1.8 min on 4 vCPUs (AMD EPYC)."]}}